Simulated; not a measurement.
{"material": "amorphous MgO on SiGe₃", "family": "amorphous insulators on silicon, germanium and other cubic channels", "design": {"channel": "SiGe3", "host": "Mg", "guest": null, "share": 0.4, "nitrogen": 0}, "what": "one periodic stack of amorphous MgO and SiGe₃(001), with two interfaces", "formula": "Mg78Ge64O94Si24", "method": "A stack is periodic, with two abrupt interfaces on SiGe₃(001), and has no native oxide, interlayer, hydrogen or fixed charge. The insulator has just enough extra anions to take the electrons of the faces' cut bonds. The channel is an unstrained, ordered cell of eight atoms, and not a random alloy. The insulator was melted and quenched between the faces by the learned potential PET-MAD, with every mass set to 25 u, under restraints that keep the channel whole, its back bonds free of anions, the anions apart and the film unpolarised. Then r²SCAN relaxed it for up to about eight steps at one k-point, with the channel's inner planes held, and lined up the two sides by the potentials at their atoms. The insulator's edges are medians over 6 cells of the glass alone, which PET-MAD quenched and r²SCAN relaxed. They are from PBE0 with 1/ε∞ of exact exchange, in one snapshot of PET-MAD's zero-point and 300 K vibrations. The channel's edges are HSE06's at r²SCAN's lattice, with the valence edge raised as spin–orbit coupling raises r²SCAN's. The code is our DFT code, but for the channel's lattice and spin–orbit shift and the glass's ε∞, which are VASP's.", "check_against_measurements": {"summary": "This method failed its check, against internal photoemission from one group on 12 channels and photoemission from seven groups on silicon. Between channels, a change in the insulator's conduction edge over the channel's valence edge was 0.68 eV off (root mean square), where 0.5 was allowed and predicting no change gives 0.70. A change of insulator was 0.69 eV off for electrons, against 0.64, and 0.87 for holes, against 0.92. Without silica, both were about twice as far off as predicting no change. Against internal photoemission, the conduction edges of insulators other than silica lay 0.5 eV too low on silicon, on average, and 0.5 eV too high on germanium. Barriers for holes were 0.7 eV too high on average, and Al₂O₃'s and HfO₂'s on silicon 0.9 to 2.3 eV too high. Nine of the alloy channels weren't compared, SiGe among them. The channel's gap, which the barrier for electrons subtracts, is unchecked, as are the density, the permittivity and the bonds.", "properties": {}}, "caveats": ["The potential feels no long-range field, and it sets where the ions near the interface end up, and so the interface's dipole. Melting eight pairs again in r²SCAN moved their mean barriers by up to 0.7 eV, and the standard errors leave that out.", "A stack has a gap if r²SCAN gives it over 0.3 eV at its one k-point. The others are averaged in, and the mean is unsound if they are the majority.", "By our own rule, a cell is partly crystallised if its cations' strongest Bragg peak is over half a perfect crystal's. Glassy ones have 0.15 to 0.4 of it, and some lie between.", "The hybrid's gaps of these glasses can miss those of real films by about 2 eV either way. Silica's is 9.9 eV against a measured 8.9 (Afanas'ev and Stesmans, 2000)."], "this_stack": {"electron_barrier_ev": 1.64, "hole_barrier_ev": 3.203, "r2scan_gap_at_one_k_point_ev": 1.207}, "mean_of_all_stacks": {"electron_barrier_ev": 1.862, "hole_barrier_ev": 2.981, "percent_with_a_gap": 100.0}, "partly_crystallised": false, "strongest_bragg_peak_of_the_cations": 0.246, "mean_atom_of_the_channel_faces": {"bonds_to_insulator_anions": 2.125, "bonds_to_insulator_cations": 0.375, "bonds_along_the_face": 0.0, "share_with_under_four_bonds": 0.0}, "largest_force_left_ev_angstrom": 0.137, "quench_ps": 13.8, "structure_from_learned_potential": {"lattice_angstrom": [[11.229, 0.0, 0.0], [0.0, 11.229, 0.0], [0.0, 0.0, 32.248]], "sites_fractional": [["Ge", 0.007, 0.9986, 0.4286], ["Ge", 0.2874, 0.2788, 0.4407], ["Ge", 0.0142, 0.5152, 0.4307], ["Ge", 0.229, 0.7346, 0.4344], ["Ge", 0.5304, 0.9883, 0.4377], ["Ge", 0.7214, 0.2237, 0.4364], ["Ge", 0.5062, 0.4837, 0.436], ["Ge", 0.786, 0.7764, 0.4289], ["Ge", 0.3784, 0.1146, 0.398], ["Ge", 0.3783, 0.6201, 0.3947], ["Ge", 0.8745, 0.1315, 0.3915], ["Ge", 0.8771, 0.6212, 0.3867], ["Si", 0.1407, 0.3766, 0.3936], ["Si", 0.1331, 0.8739, 0.3872], ["Si", 0.6257, 0.3666, 0.3899], ["Si", 0.6374, 0.8758, 0.3873], ["Si", 0.2544, 0.0026, 0.3492], ["Si", 0.2533, 0.5017, 0.3493], ["Si", 0.7548, 0.0045, 0.3472], ["Si", 0.7458, 0.4953, 0.3483], ["Ge", 0.0065, 0.2574, 0.3503], ["Ge", 0.0028, 0.7528, 0.3462], ["Ge", 0.4963, 0.2436, 0.3496], ["Ge", 0.5012, 0.7498, 0.3498], ["Ge", 0.1264, 0.1236, 0.3047], ["Ge", 0.3736, 0.3764, 0.3047], ["Ge", 0.1264, 0.6236, 0.3047], ["Ge", 0.3736, 0.8764, 0.3047], ["Ge", 0.6264, 0.1236, 0.3047], ["Ge", 0.8736, 0.3764, 0.3047], ["Ge", 0.6264, 0.6236, 0.3047], ["Ge", 0.8736, 0.8764, 0.3047], ["Ge", 0.0014, 0.9986, 0.2602], ["Ge", 0.2486, 0.2514, 0.2602], ["Ge", 0.0014, 0.4986, 0.2602], ["Ge", 0.2486, 0.7514, 0.2602], ["Ge", 0.5014, 0.9986, 0.2602], ["Ge", 0.7486, 0.2514, 0.2602], ["Ge", 0.5014, 0.4986, 0.2602], ["Ge", 0.7486, 0.7514, 0.2602], ["Ge", 0.3736, 0.1236, 0.2167], ["Ge", 0.3736, 0.6236, 0.2167], ["Ge", 0.8736, 0.1236, 0.2167], ["Ge", 0.8736, 0.6236, 0.2167], ["Si", 0.1264, 0.3764, 0.2167], ["Si", 0.1264, 0.8764, 0.2167], ["Si", 0.6264, 0.3764, 0.2167], ["Si", 0.6264, 0.8764, 0.2167], ["Si", 0.2486, 0.9986, 0.1741], ["Si", 0.2486, 0.4986, 0.1741], ["Si", 0.7486, 0.9986, 0.1741], ["Si", 0.7486, 0.4986, 0.1741], ["Ge", 0.0014, 0.2514, 0.1741], ["Ge", 0.0014, 0.7514, 0.1741], ["Ge", 0.5014, 0.2514, 0.1741], ["Ge", 0.5014, 0.7514, 0.1741], ["Ge", 0.1264, 0.1236, 0.1306], ["Ge", 0.3736, 0.3764, 0.1306], ["Ge", 0.1264, 0.6236, 0.1306], ["Ge", 0.3736, 0.8764, 0.1306], ["Ge", 0.6264, 0.1236, 0.1306], ["Ge", 0.8736, 0.3764, 0.1306], ["Ge", 0.6264, 0.6236, 0.1306], ["Ge", 0.8736, 0.8764, 0.1306], ["Ge", 0.997, 0.0087, 0.0839], ["Ge", 0.2444, 0.2606, 0.0843], ["Ge", 0.9965, 0.5139, 0.0849], ["Ge", 0.2394, 0.7582, 0.0858], ["Ge", 0.5033, 0.0009, 0.0873], ["Ge", 0.7495, 0.2536, 0.085], ["Ge", 0.5072, 0.4947, 0.0854], ["Ge", 0.7484, 0.756, 0.0839], ["Ge", 0.3774, 0.1282, 0.0451], ["Ge", 0.3786, 0.6337, 0.0485], ["Ge", 0.8605, 0.123, 0.0371], ["Ge", 0.8652, 0.6277, 0.0362], ["Si", 0.1378, 0.4125, 0.0416], ["Si", 0.128, 0.8934, 0.0399], ["Si", 0.6385, 0.3826, 0.0389], ["Si", 0.6499, 0.9088, 0.0415], ["Si", 0.2837, 0.9866, 0.999], ["Si", 0.2866, 0.5255, 0.9934], ["Si", 0.7563, 0.9851, 0.9723], ["Si", 0.7772, 0.4825, 0.9804], ["Ge", 0.9943, 0.2847, 0.0087], ["Ge", 0.9812, 0.7911, 0.9958], ["Ge", 0.5525, 0.1958, 0.0076], ["Ge", 0.5017, 0.7805, 0.0142], ["Mg", 0.3679, 0.4596, 0.8173], ["O", 0.9578, 0.9224, 0.7903], ["Mg", 0.3521, 0.3052, 0.5323], ["Mg", 0.4962, 0.806, 0.6876], ["O", 0.5928, 0.6821, 0.5537], ["Mg", 0.1401, 0.8975, 0.5059], ["O", 0.0044, 0.1486, 0.6383], ["Mg", 0.5813, 0.0846, 0.925], ["O", 0.5811, 0.6797, 0.8799], ["Mg", 0.7534, 0.0248, 0.5927], ["O", 0.7773, 0.0345, 0.5288], ["O", 0.9387, 0.5019, 0.4784], ["Mg", 0.0222, 0.9787, 0.6504], ["Mg", 0.1457, 0.6853, 0.9057], ["O", 0.895, 0.44, 0.7635], ["O", 0.3026, 0.7542, 0.7924], ["O", 0.6637, 0.4899, 0.7031], ["Mg", 0.0502, 0.3443, 0.7648], ["Mg", 0.6237, 0.5144, 0.8664], ["Mg", 0.7887, 0.2826, 0.9239], ["O", 0.2685, 0.609, 0.9505], ["Mg", 0.6363, 0.8192, 0.7669], ["Mg", 0.9185, 0.8305, 0.7353], ["Mg", 0.9425, 0.1679, 0.6948], ["O", 0.0435, 0.5365, 0.899], ["O", 0.168, 0.0094, 0.6928], ["O", 0.2182, 0.9864, 0.5475], ["Mg", 0.6662, 0.7336, 0.9317], ["Mg", 0.9279, 0.7693, 0.8244], ["O", 0.6012, 0.5514, 0.473], ["O", 0.6014, 0.465, 0.5992], ["Mg", 0.1384, 0.7336, 0.6742], ["O", 0.0097, 0.615, 0.8057], ["Mg", 0.5966, 0.0442, 0.5247], ["O", 0.8546, 0.6728, 0.6063], ["Mg", 0.3045, 0.9354, 0.6728], ["O", 0.7745, 0.7968, 0.7006], ["Mg", 0.3438, 0.9181, 0.7904], ["Mg", 0.4775, 0.5632, 0.5724], ["Mg", 0.0771, 0.0165, 0.747], ["Mg", 0.9733, 0.7996, 0.587], ["Mg", 0.991, 0.1969, 0.8446], ["O", 0.069, 0.5722, 0.5563], ["Mg", 0.208, 0.1786, 0.6998], ["O", 0.4476, 0.0558, 0.7894], ["Mg", 0.3216, 0.3972, 0.7182], ["O", 0.2597, 0.2207, 0.5767], ["O", 0.2559, 0.0551, 0.9553], ["O", 0.5281, 0.7009, 0.9677], ["O", 0.3239, 0.754, 0.6887], ["Mg", 0.167, 0.687, 0.8194], ["O", 0.3599, 0.2894, 0.8275], ["Mg", 0.3543, 0.3349, 0.6238], ["O", 0.3258, 0.8278, 0.892], ["Mg", 0.3547, 0.078, 0.5696], ["O", 0.356, 0.2228, 0.7302], ["O", 0.4649, 0.9726, 0.6932], ["O", 0.8314, 0.7549, 0.8817], ["O", 0.8419, 0.1784, 0.8172], ["O", 0.7666, 0.2916, 0.4824], ["Mg", 0.9506, 0.8607, 0.9059], ["O", 0.5985, 0.7437, 0.644], ["Mg", 0.7526, 0.3262, 0.8283], ["O", 0.5333, 0.9074, 0.4848], ["O", 0.1729, 0.1029, 0.8736], ["O", 0.9966, 0.8128, 0.5264], ["O", 0.8917, 0.8925, 0.4435], ["Mg", 0.3383, 0.6216, 0.649], ["Mg", 0.727, 0.5773, 0.579], ["Mg", 0.5682, 0.5176, 0.7542], ["Mg", 0.3107, 0.0043, 0.8967], ["O", 0.6416, 0.4635, 0.8061], ["O", 0.76, 0.108, 0.9432], ["O", 0.4647, 0.0776, 0.8809], ["O", 0.5249, 0.8343, 0.8155], ["Mg", 0.2224, 0.5643, 0.5805], ["Mg", 0.8791, 0.5973, 0.9016], ["O", 0.0863, 0.3291, 0.8246], ["O", 0.8196, 0.2798, 0.6762], ["O", 0.4018, 0.3825, 0.4613], ["Mg", 0.2176, 0.2658, 0.8589], ["O", 0.6532, 0.9157, 0.9454], ["O", 0.0635, 0.1958, 0.7364], ["O", 0.2368, 0.2435, 0.4899], ["O", 0.351, 0.4459, 0.57], ["Mg", 0.5631, 0.4302, 0.6569], ["Mg", 0.3183, 0.1658, 0.7856], ["O", 0.8129, 0.4571, 0.5486], ["O", 0.7833, 0.6054, 0.9525], ["O", 0.9532, 0.5276, 0.6827], ["O", 0.1087, 0.6339, 0.451], ["Mg", 0.6875, 0.2079, 0.6498], ["O", 0.3983, 0.5054, 0.761], ["Mg", 0.0211, 0.5744, 0.7403], ["Mg", 0.5932, 0.7308, 0.4973], ["Mg", 0.5205, 0.0304, 0.6357], ["Mg", 0.3642, 0.6715, 0.7451], ["Mg", 0.7662, 0.4663, 0.4922], ["O", 0.6742, 0.995, 0.7523], ["O", 0.7496, 0.2114, 0.5898], ["Mg", 0.4158, 0.7323, 0.8487], ["O", 0.1677, 0.586, 0.6402], ["O", 0.6845, 0.0422, 0.6536], ["O", 0.9584, 0.0204, 0.8816], ["Mg", 0.675, 0.6585, 0.693], ["O", 0.2019, 0.0219, 0.7917], ["O", 0.9986, 0.2395, 0.5474], ["O", 0.3767, 0.8745, 0.9883], ["Mg", 0.8294, 0.4286, 0.7063], ["O", 0.0444, 0.7635, 0.9469], ["Mg", 0.9837, 0.4175, 0.55], ["Mg", 0.7733, 0.7983, 0.6376], ["O", 0.8761, 0.9195, 0.6146], ["O", 0.5243, 0.2552, 0.6366], ["Mg", 0.8345, 0.2009, 0.532], ["Mg", 0.017, 0.6487, 0.5073], ["O", 0.8821, 0.9082, 0.9689], ["Mg", 0.5202, 0.3882, 0.9476], ["O", 0.5852, 0.9635, 0.5803], ["O", 0.5447, 0.7007, 0.7334], ["Mg", 0.108, 0.4394, 0.671], ["O", 0.6896, 0.404, 0.9495], ["O", 0.2906, 0.5838, 0.8544], ["Mg", 0.7556, 0.9719, 0.7001], ["Mg", 0.7957, 0.0925, 0.8737], ["O", 0.9256, 0.9962, 0.708], ["Mg", 0.0043, 0.4749, 0.8429], ["Mg", 0.1199, 0.248, 0.6098], ["Mg", 0.2877, 0.2446, 0.9579], ["Mg", 0.8056, 0.0212, 0.7936], ["Mg", 0.5129, 0.0798, 0.7361], ["O", 0.6722, 0.2367, 0.8772], ["O", 0.2594, 0.7944, 0.4819], ["O", 0.4837, 0.2163, 0.9539], ["O", 0.2249, 0.342, 0.9115], ["Mg", 0.8559, 0.8973, 0.5054], ["O", 0.0563, 0.7387, 0.7253], ["O", 0.6197, 0.1127, 0.4565], ["O", 0.7585, 0.7527, 0.4821], ["Mg", 0.9813, 0.5623, 0.6222], ["O", 0.7699, 0.7294, 0.7944], ["Mg", 0.0544, 0.3787, 0.9263], ["O", 0.4892, 0.1875, 0.5434], ["Mg", 0.1336, 0.1441, 0.526], ["O", 0.3683, 0.9602, 0.6165], ["O", 0.4821, 0.4258, 0.8896], ["O", 0.1532, 0.4531, 0.7316], ["O", 0.1123, 0.8364, 0.6249], ["O", 0.3575, 0.697, 0.592], ["Mg", 0.8946, 0.2722, 0.6174], ["O", 0.0635, 0.0343, 0.4776], ["O", 0.8211, 0.4806, 0.8577], ["Mg", 0.2528, 0.8565, 0.5891], ["Mg", 0.4927, 0.2546, 0.8673], ["Mg", 0.055, 0.1219, 0.9204], ["O", 0.3643, 0.414, 0.9761], ["O", 0.2159, 0.3045, 0.659], ["Mg", 0.8066, 0.5548, 0.7995], ["Mg", 0.0919, 0.9652, 0.8376], ["O", 0.0158, 0.3939, 0.6126], ["O", 0.0806, 0.7974, 0.8599], ["O", 0.9023, 0.3953, 0.9742], ["Mg", 0.5477, 0.0005, 0.833], ["O", 0.9481, 0.2589, 0.8995], ["Mg", 0.5946, 0.2935, 0.579], ["Mg", 0.522, 0.8025, 0.5911], ["O", 0.0919, 0.234, 0.9682], ["Mg", 0.319, 0.4848, 0.9043], ["Mg", 0.3811, 0.7541, 0.941], ["O", 0.7136, 0.9693, 0.8442], ["Mg", 0.6847, 0.7926, 0.8475], ["O", 0.401, 0.4718, 0.6671]]}, "structure_after_r2scan": {"lattice_angstrom": [[11.229, 0.0, 0.0], [0.0, 11.229, 0.0], [0.0, 0.0, 32.248]], "sites_fractional": [["Ge", 0.9963, 0.9897, 0.4289], ["Ge", 0.278, 0.2701, 0.4405], ["Ge", 0.0089, 0.5098, 0.4297], ["Ge", 0.2222, 0.7281, 0.4352], ["Ge", 0.5251, 0.9836, 0.4352], ["Ge", 0.7152, 0.2169, 0.4358], ["Ge", 0.4967, 0.4741, 0.4355], ["Ge", 0.7771, 0.768, 0.4289], ["Ge", 0.3727, 0.1099, 0.3979], ["Ge", 0.3735, 0.6166, 0.3955], ["Ge", 0.8707, 0.1267, 0.3919], ["Ge", 0.8727, 0.6169, 0.3866], ["Si", 0.1365, 0.3726, 0.3937], ["Si", 0.1287, 0.8698, 0.3884], ["Si", 0.6209, 0.3619, 0.39], ["Si", 0.6343, 0.8713, 0.3865], ["Si", 0.2497, 0.9983, 0.3489], ["Si", 0.2502, 0.4989, 0.3491], ["Si", 0.7528, 0.0013, 0.3467], ["Si", 0.7422, 0.4916, 0.3478], ["Ge", 0.0029, 0.2536, 0.3499], ["Ge", 0.9996, 0.7502, 0.3463], ["Ge", 0.4926, 0.2397, 0.3491], ["Ge", 0.4974, 0.7461, 0.3492], ["Ge", 0.1264, 0.1236, 0.3047], ["Ge", 0.3736, 0.3764, 0.3047], ["Ge", 0.1264, 0.6236, 0.3047], ["Ge", 0.3736, 0.8764, 0.3047], ["Ge", 0.6264, 0.1236, 0.3047], ["Ge", 0.8736, 0.3764, 0.3047], ["Ge", 0.6264, 0.6236, 0.3047], ["Ge", 0.8736, 0.8764, 0.3047], ["Ge", 0.0014, 0.9986, 0.2602], ["Ge", 0.2486, 0.2514, 0.2602], ["Ge", 0.0014, 0.4986, 0.2602], ["Ge", 0.2486, 0.7514, 0.2602], ["Ge", 0.5014, 0.9986, 0.2602], ["Ge", 0.7486, 0.2514, 0.2602], ["Ge", 0.5014, 0.4986, 0.2602], ["Ge", 0.7486, 0.7514, 0.2602], ["Ge", 0.3736, 0.1236, 0.2167], ["Ge", 0.3736, 0.6236, 0.2167], ["Ge", 0.8736, 0.1236, 0.2167], ["Ge", 0.8736, 0.6236, 0.2167], ["Si", 0.1264, 0.3764, 0.2167], ["Si", 0.1264, 0.8764, 0.2167], ["Si", 0.6264, 0.3764, 0.2167], ["Si", 0.6264, 0.8764, 0.2167], ["Si", 0.2486, 0.9986, 0.1741], ["Si", 0.2486, 0.4986, 0.1741], ["Si", 0.7486, 0.9986, 0.1741], ["Si", 0.7486, 0.4986, 0.1741], ["Ge", 0.0014, 0.2514, 0.1741], ["Ge", 0.0014, 0.7514, 0.1741], ["Ge", 0.5014, 0.2514, 0.1741], ["Ge", 0.5014, 0.7514, 0.1741], ["Ge", 0.1264, 0.1236, 0.1306], ["Ge", 0.3736, 0.3764, 0.1306], ["Ge", 0.1264, 0.6236, 0.1306], ["Ge", 0.3736, 0.8764, 0.1306], ["Ge", 0.6264, 0.1236, 0.1306], ["Ge", 0.8736, 0.3764, 0.1306], ["Ge", 0.6264, 0.6236, 0.1306], ["Ge", 0.8736, 0.8764, 0.1306], ["Ge", 0.997, 0.0074, 0.0851], ["Ge", 0.2411, 0.2568, 0.0866], ["Ge", 0.9981, 0.5109, 0.0849], ["Ge", 0.2389, 0.7536, 0.0862], ["Ge", 0.5058, 0.9985, 0.0863], ["Ge", 0.7495, 0.2502, 0.0858], ["Ge", 0.5052, 0.4952, 0.0868], ["Ge", 0.7513, 0.7516, 0.0835], ["Ge", 0.3541, 0.1069, 0.0473], ["Ge", 0.3672, 0.6184, 0.0478], ["Ge", 0.8521, 0.1102, 0.0393], ["Ge", 0.8589, 0.6132, 0.0359], ["Si", 0.1308, 0.3958, 0.0415], ["Si", 0.1164, 0.8794, 0.0406], ["Si", 0.6347, 0.3809, 0.0407], ["Si", 0.6409, 0.892, 0.0394], ["Si", 0.2705, 0.9605, 0.9991], ["Si", 0.2839, 0.4914, 0.9955], ["Si", 0.7288, 0.947, 0.972], ["Si", 0.7638, 0.457, 0.982], ["Ge", 0.9846, 0.2656, 0.0118], ["Ge", 0.9712, 0.772, 0.996], ["Ge", 0.476, 0.2503, 0.0129], ["Ge", 0.4919, 0.7597, 0.0134], ["Mg", 0.2763, 0.4243, 0.8019], ["O", 0.9292, 0.8972, 0.7898], ["Mg", 0.3365, 0.2881, 0.5327], ["Mg", 0.4752, 0.784, 0.6874], ["O", 0.5695, 0.6673, 0.5528], ["Mg", 0.1238, 0.8846, 0.5056], ["O", 0.9924, 0.1269, 0.6395], ["Mg", 0.5558, 0.0654, 0.9254], ["O", 0.5501, 0.6447, 0.8782], ["Mg", 0.7353, 0.0043, 0.5902], ["O", 0.7625, 0.0212, 0.5279], ["O", 0.9286, 0.4922, 0.4766], ["Mg", 0.9995, 0.9537, 0.6478], ["Mg", 0.1265, 0.6668, 0.9031], ["O", 0.8603, 0.3908, 0.7676], ["O", 0.2751, 0.7246, 0.7906], ["O", 0.6435, 0.4667, 0.701], ["Mg", 0.0229, 0.3098, 0.7668], ["Mg", 0.5968, 0.4835, 0.859], ["Mg", 0.7645, 0.2408, 0.9264], ["O", 0.2702, 0.5603, 0.95], ["Mg", 0.6077, 0.7967, 0.7674], ["Mg", 0.8955, 0.8038, 0.7341], ["Mg", 0.9233, 0.1394, 0.6951], ["O", 0.02, 0.514, 0.8998], ["O", 0.1472, 0.9785, 0.6923], ["O", 0.2004, 0.9721, 0.5478], ["Mg", 0.6493, 0.7016, 0.9291], ["Mg", 0.8937, 0.7481, 0.8247], ["O", 0.5913, 0.5395, 0.4732], ["O", 0.5779, 0.4465, 0.5966], ["Mg", 0.1221, 0.7169, 0.6753], ["O", 0.9749, 0.5883, 0.8036], ["Mg", 0.5823, 0.0311, 0.5225], ["O", 0.8298, 0.648, 0.61], ["Mg", 0.2858, 0.9111, 0.6711], ["O", 0.7538, 0.7729, 0.6994], ["Mg", 0.3204, 0.8884, 0.7898], ["Mg", 0.4534, 0.5463, 0.5703], ["Mg", 0.0552, 0.9846, 0.7463], ["Mg", 0.9544, 0.7677, 0.5862], ["Mg", 0.9582, 0.1706, 0.8487], ["O", 0.0438, 0.5631, 0.5593], ["Mg", 0.1852, 0.1483, 0.6982], ["O", 0.4209, 0.0319, 0.7907], ["Mg", 0.306, 0.3632, 0.7138], ["O", 0.2477, 0.2009, 0.5782], ["O", 0.2406, 0.0273, 0.9556], ["O", 0.5167, 0.6769, 0.9675], ["O", 0.3042, 0.7315, 0.6885], ["Mg", 0.1317, 0.6682, 0.8157], ["O", 0.3192, 0.2644, 0.825], ["Mg", 0.3357, 0.3127, 0.6224], ["O", 0.2901, 0.7827, 0.8933], ["Mg", 0.3422, 0.057, 0.5685], ["O", 0.3353, 0.1894, 0.7295], ["O", 0.4441, 0.9505, 0.6923], ["O", 0.8001, 0.7256, 0.8827], ["O", 0.8124, 0.1512, 0.8183], ["O", 0.7606, 0.2796, 0.4828], ["Mg", 0.9212, 0.8329, 0.9068], ["O", 0.5747, 0.7263, 0.6428], ["Mg", 0.7546, 0.3145, 0.812], ["O", 0.5222, 0.8993, 0.4817], ["O", 0.1396, 0.0711, 0.8762], ["O", 0.9833, 0.7961, 0.5264], ["O", 0.8829, 0.8827, 0.4437], ["Mg", 0.319, 0.5991, 0.6489], ["Mg", 0.704, 0.5602, 0.5782], ["Mg", 0.544, 0.4931, 0.7519], ["Mg", 0.2788, 0.9669, 0.8975], ["O", 0.6271, 0.4373, 0.8005], ["O", 0.7306, 0.0816, 0.9527], ["O", 0.4291, 0.0486, 0.8824], ["O", 0.4895, 0.8069, 0.8154], ["Mg", 0.1976, 0.547, 0.5826], ["Mg", 0.8523, 0.5657, 0.9008], ["O", 0.0582, 0.301, 0.8269], ["O", 0.7998, 0.2506, 0.6774], ["O", 0.392, 0.3726, 0.4609], ["Mg", 0.1888, 0.2323, 0.8615], ["O", 0.6349, 0.8852, 0.9395], ["O", 0.045, 0.1662, 0.7367], ["O", 0.224, 0.2309, 0.4893], ["O", 0.3254, 0.4291, 0.5699], ["Mg", 0.5446, 0.4083, 0.6543], ["Mg", 0.2855, 0.135, 0.7846], ["O", 0.796, 0.4451, 0.5479], ["O", 0.7641, 0.577, 0.9527], ["O", 0.9348, 0.4954, 0.6887], ["O", 0.1009, 0.6278, 0.4519], ["Mg", 0.6687, 0.1815, 0.6491], ["O", 0.3748, 0.477, 0.7567], ["Mg", 0.0083, 0.5512, 0.7413], ["Mg", 0.5806, 0.7198, 0.4965], ["Mg", 0.5031, 0.0046, 0.635], ["Mg", 0.3432, 0.6452, 0.7435], ["Mg", 0.7562, 0.4548, 0.491], ["O", 0.6466, 0.9711, 0.7512], ["O", 0.7345, 0.1928, 0.5901], ["Mg", 0.3818, 0.6955, 0.8457], ["O", 0.1457, 0.5629, 0.6442], ["O", 0.6681, 0.0146, 0.6515], ["O", 0.9217, 0.9952, 0.8827], ["Mg", 0.6536, 0.6361, 0.6908], ["O", 0.1757, 0.9894, 0.7924], ["O", 0.9858, 0.2257, 0.5501], ["O", 0.365, 0.8519, 0.9872], ["Mg", 0.8044, 0.398, 0.7083], ["O", 0.0348, 0.7497, 0.9465], ["Mg", 0.9636, 0.4049, 0.5534], ["Mg", 0.7488, 0.7828, 0.6362], ["O", 0.8579, 0.8957, 0.6108], ["O", 0.508, 0.2342, 0.6357], ["Mg", 0.8227, 0.1855, 0.5319], ["Mg", 0.0042, 0.633, 0.5071], ["O", 0.8601, 0.879, 0.9695], ["Mg", 0.5182, 0.3487, 0.9384], ["O", 0.5647, 0.9471, 0.5779], ["O", 0.5231, 0.6764, 0.7326], ["Mg", 0.0881, 0.4134, 0.6731], ["O", 0.6804, 0.3707, 0.9515], ["O", 0.2466, 0.5479, 0.848], ["Mg", 0.7313, 0.9481, 0.7], ["Mg", 0.7577, 0.0594, 0.8711], ["O", 0.9033, 0.9691, 0.7071], ["Mg", 0.9826, 0.4518, 0.8441], ["Mg", 0.1032, 0.2289, 0.6092], ["Mg", 0.2562, 0.2092, 0.9578], ["Mg", 0.7774, 0.9954, 0.7919], ["Mg", 0.4815, 0.0592, 0.7362], ["O", 0.6342, 0.1862, 0.8852], ["O", 0.2505, 0.7876, 0.4832], ["O", 0.4715, 0.1897, 0.9602], ["O", 0.208, 0.3165, 0.9132], ["Mg", 0.846, 0.8861, 0.5053], ["O", 0.0384, 0.7156, 0.7267], ["O", 0.612, 0.1072, 0.4555], ["O", 0.7466, 0.7433, 0.4821], ["Mg", 0.9561, 0.5414, 0.6281], ["O", 0.7398, 0.7053, 0.7949], ["Mg", 0.0332, 0.3575, 0.9291], ["O", 0.4743, 0.1719, 0.5422], ["Mg", 0.1189, 0.1306, 0.5256], ["O", 0.3524, 0.9319, 0.6149], ["O", 0.4635, 0.3904, 0.8853], ["O", 0.1381, 0.4233, 0.7406], ["O", 0.0919, 0.8114, 0.6244], ["O", 0.3321, 0.6758, 0.5919], ["Mg", 0.8791, 0.2479, 0.6188], ["O", 0.045, 0.0233, 0.4793], ["O", 0.7989, 0.4555, 0.8551], ["Mg", 0.2294, 0.8366, 0.5877], ["Mg", 0.4625, 0.2224, 0.8609], ["Mg", 0.0201, 0.0931, 0.9234], ["O", 0.3715, 0.3738, 0.9852], ["O", 0.2003, 0.2844, 0.6613], ["Mg", 0.7879, 0.5364, 0.7979], ["Mg", 0.0595, 0.9403, 0.8371], ["O", 0.9964, 0.3752, 0.6157], ["O", 0.048, 0.7723, 0.8581], ["O", 0.8943, 0.3778, 0.9784], ["Mg", 0.5155, 0.9705, 0.835], ["O", 0.9256, 0.2353, 0.9033], ["Mg", 0.5801, 0.2748, 0.5776], ["Mg", 0.4955, 0.7867, 0.5899], ["O", 0.0736, 0.206, 0.9697], ["Mg", 0.3004, 0.454, 0.8963], ["Mg", 0.3671, 0.7169, 0.941], ["O", 0.683, 0.9363, 0.8407], ["Mg", 0.6516, 0.7622, 0.8472], ["O", 0.383, 0.4485, 0.6654]]}, "definitions": "The barrier for holes is the channel's valence edge less the insulator's, and that for electrons is the insulator's conduction edge less the channel's. By our own rule, the glass's valence edge passes over one filled level for every 20 anions, which in oxides usually puts it 0.2 to 0.7 eV under the highest, and with nitrogen can put it further. Its conduction edge passes over up to as many empty levels that are spread over fewer than ten atoms.", "run_times": ["r²SCAN and HSE06 on the channel's crystal in our DFT code (8 atoms): 227 s on 16 vCPUs (AMD EPYC).", "melt, quench and vibrations of the glass with PET-MAD, 6 runs (132 atoms): 2,167 to 2,276 s each on 4 vCPUs (AMD EPYC).", "r²SCAN relaxation of the glass in our DFT code, 6 runs (132 atoms): 111 to 925 s each on 16 vCPUs (AMD EPYC, Intel Xeon).", "levels of the glass in our DFT code, once with HSE06 and twice with dielectric-dependent PBE0, 6 runs (132 atoms): 323 to 548 s each on 16 vCPUs (AMD EPYC).", "melt and quench of the insulator on the channel with PET-MAD, 10 runs (260 atoms): 792 to 1,871 s each on 16 vCPUs (AMD EPYC, Intel Xeon).", "r²SCAN relaxation of the stack in our DFT code, 10 runs (260 atoms): 180 to 629 s each on 16 vCPUs (AMD EPYC, Intel Xeon)."]}